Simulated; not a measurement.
{"formula": "Zn2GeSiN4", "space_group": "I-42m", "property": "electronic permittivity and Born charges", "method": {"name": "HSE06 perturbation theory, with the ions held, on the structure from r²SCAN", "program": "dft", "known_error": "In our tests of HSE06 on 19 crystals without moments, the electronic permittivity was typically 2% from the measured one, and at worst 35% too low."}, "notes": ["The indices and the reflectance, at normal incidence, hold well below the gap and above the vibrations, and the polarisability is by Clausius and Mossotti's relation. A single permittivity is a mean over directions, and the single index and the reflectance follow from the mean electronic permittivity. The principal indices are listed lowest first, and the birefringence is their spread.", "Tensors have x along a and y in the plane of a and b, and a Born tensor is that of the atom at its site's listed position, with a row for each direction of the field.", "The structure's stability wasn't tested in HSE06.", "The remaining notes are on the crystal's structure and ground state.", "The gap in r²SCAN is typically 20 to 30% too narrow, by our tests."], "caution": "The crystal's structure or ground state is in some doubt; see the notes after the results.", "structure": {"cell": {"a": 4.309, "c": 9.227}, "sites": [["Zn", "4d", 0, 0.5, 0.25], ["Ge", "2a", 0, 0, 0], ["Si", "2b", 0, 0, 0.5], ["N", "8i", 0.2383, 0.2383, 0.3919]], "relaxed_in": "r²SCAN", "starting_structure": "a calculated one from the Alexandria database"}, "values": {"electronic_permittivity": 4.93, "refractive_index": 2.22, "principal_refractive_indices": [2.22, 2.221, 2.221], "birefringence": 0.001, "reflectance_below_the_gap": 0.144, "electronic_polarisability_Å3_per_formula_unit": 11.6, "electronic_permittivity_tensor": [[4.93, 0, 0], [0, 4.93, 0], [0, 0, 4.93]], "born_charges_e": [{"site": "Zn", "mean": 1.94, "tensor": [[1.75, -0.08, 0], [0.08, 1.75, 0], [0, 0, 2.31]]}, {"site": "Ge", "mean": 3.25, "tensor": [[3.53, 0, 0], [0, 3.53, 0], [0, 0, 2.7]]}, {"site": "Si", "mean": 3.14, "tensor": [[3.47, 0, 0], [0, 3.47, 0], [0, 0, 2.5]]}, {"site": "N", "mean": -2.57, "tensor": [[-2.62, -0.32, 0.15], [-0.32, -2.62, 0.15], [0.04, 0.04, -2.46]]}]}, "ground_state": {"method": "r²SCAN", "program": "dft", "energy_above_hull_meV_per_atom": 73, "magnetic_order": "none"}, "notes_on_the_results": {"notes": ["The remaining notes are on the crystal's structure and ground state.", "Another structure of this formula, one from the Materials Project in space group P2_1, lies 67 meV per atom below the crystal."]}, "run_times": {"this_property": ["HSE06 single point (8 atoms, 75 k-points): 9 s on 16 vCPUs (Intel Xeon).", "HSE06 DFPT permittivity and Born charges with their ground state (8 atoms, 75 k-points, further k-points of its own for the field's response): 45 s on 16 vCPUs (Intel Xeon).", "Together these used 14 vCPU-minutes."]}}